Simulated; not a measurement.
{"formula": "Ca2RhP", "space_group": "Amm2", "property": "Bader charges", "method": {"name": "r²SCAN, with Bader's analysis of the density", "program": "our DFT code", "known_error": "In our tests on over 100 crystals, our DFT code's and VASP's mean charges of an element differed by 0.01 e in the median, and by about 0.3 e at most, in perchlorates, where our DFT code's match a calculation with all the electrons."}, "notes": ["A Bader charge is not an oxidation state: in a salt it's usually smaller, and in an alloy it also counts how the atoms share the space.", "Our own script averages the atoms' charges, and gives any maximum of the density on a bond between two like atoms of a non-metal or metalloid to those atoms.", "Electrons between the atoms, as in an electride, count as an atom's unless the density has a maximum there."], "values": {"mean_charges_e": {"Ca": 1.35, "Rh": -1.32, "P": -1.38}, "mean_basin_volumes_Å3": {"Ca": 15.1, "Rh": 31.5, "P": 29.7}}, "structure": {"cell": {"a": 4.39, "b": 4.425, "c": 9.4}, "sites": [["Ca", "2a", 0, 0, 0], ["Ca", "2b", 0.5, 0, 0.2957], ["Rh", "2a", 0, 0, 0.6881], ["P", "2b", 0.5, 0, 0.6079]], "relaxed_in": "r²SCAN", "starting_structure": "a calculated one from the Alexandria database"}, "ground_state": {"method": "r²SCAN", "program": "our DFT code", "energy_above_hull_meV_per_atom": 69, "magnetic_order": "none"}, "run_times": {"this_property": ["Our DFT code, r²SCAN single point with Bader charges (4 atoms, 2,304 k-points): 35 s on 4 vCPUs (AMD EPYC)."]}}